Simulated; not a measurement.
{"formula": "Rb2Ce2HfS6", "space_group": "C2/m", "property": "magnetic ground state among collinear orders", "method": {"name": "r²SCAN+rVV10", "program": "dft", "known_error": "On compounds of Ce, Yb and the actinides in our tests, it told rightly whether a magnet has a net moment or is an antiferromagnet in 29 of 41, and gave moments to 30 of 43 that have no magnetic order. Its competing phases and elements may have used any of our builds. Put on one zero, their energies agreed within 0.13 meV per atom in nine of ten, but about one magnetic run in fifty ended in another state."}, "notes": ["The moments are spins alone, and a site's is that within a sphere whose radius is about 0.4 of its atom's shortest bond.", "The values with spin–orbit coupling rest on a further run, with no atom moved and the spins started along c. All the others leave it out. A small change in Ce's spin doesn't show that the coupling matters little.", "r²SCAN leaves the 4f electron of trivalent Ce at the Fermi level, which can make an insulator a metal. A partly filled 4f shell has several states in r²SCAN, and a calculation can end in one that is up to 0.1 eV per atom above the lowest.", "Beside the open 4f shell of trivalent Ce, Eu or Yb, the gap in r²SCAN+rVV10 usually opens at the 4f levels, and was 4 to 8 times too narrow in our tests on five oxides.", "The moment on Ce is the spin alone, without the orbital moment, which opposes the spin and is usually larger."], "caution": "Some of these results are doubtful; see the notes after them.", "values": {"magnetic_order": "ferromagnetic", "kind_of_order_is_decided_in_this_method": false, "net_moment_μB_per_formula_unit": 2.0, "magnetisation_T": 0.071, "site_moments_μB": {"Ce": 0.99}, "with_spin_orbit": {"sizes_of_spin_moments_μB": {"Ce": 0.98}, "net_spin_moment_μB_per_formula_unit": 1.98}, "without_it_on_the_same_k_points": {"sizes_of_spin_moments_μB": {"Ce": 0.99}, "net_spin_moment_μB_per_formula_unit": 2.0}, "list_of_orders": [{"order": "spins opposed in none of the Ce–Ce pairs at 3.93 Å, none at 4.09 Å and all at 8.07 Å", "energy_meV_per_magnetic_atom": 0.0}, {"order": "parallel spins", "energy_meV_per_magnetic_atom": 0}, {"order": "spins opposed in none of the Ce–Ce pairs at 3.93 Å, half at 4.09 Å and none at 8.07 Å", "energy_meV_per_magnetic_atom": 0.1}, {"order": "spins opposed in all of the Ce–Ce pairs at 3.93 Å, all at 4.09 Å and all at 8.07 Å", "energy_meV_per_magnetic_atom": 0.1}]}, "structure": {"cell": {"a": 7.062, "b": 12.046, "c": 8.07, "beta": 107.34}, "sites": [["Rb", "4g", 0, 0.1724, 0], ["Ce", "4h", 0, 0.3341, 0.5], ["Hf", "2c", 0, 0, 0.5], ["S", "4i", 0.2355, 0, 0.311], ["S", "8j", 0.2172, 0.1528, 0.6893]], "relaxed_in": "r²SCAN+rVV10", "starting_structure": "a calculated one from the Alexandria database"}, "ground_state": {"method": "r²SCAN+rVV10", "program": "dft", "energy_above_hull_meV_per_atom": 32}, "notes_on_the_results": {"notes": ["A run with spin–orbit coupling can settle in several states, so it was started both afresh and from the saved density of a run without the coupling. The start from the density gives the values with the coupling, since it ended 71 meV per Ce atom below the fresh start, which had a gap of 0.62 eV. These starts can't rule out a still lower state. Each run that read the density was on the DFT code, and its time includes a repeat of the run that saved it.", "By their coarse meshes of k-points, the list's energies can be several meV off.", "The lowest orders that were compared lie within 1 meV per magnetic atom of each other, so in this method the crystal would order only below about 10 K, if at all, unless other pairs of spins couple more strongly.", "The magnetic order is undecided, since the lowest states are too close to rank with confidence. One of them has opposed spins and no net moment, and the values are for another.", "This is the lowest state found from 13 collinear starts. The list's distances and energies, per Ce, are from rougher runs with fewer k-points, on the structure relaxed from parallel spins. The gap depends on the order: in r²SCAN+rVV10 and on the same k-points, another state, with opposed spins and no net moment, has a gap that is 0.12 eV wider. The list leaves out further states, from +0.1 up."]}}